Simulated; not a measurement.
{"formula": "K2LiPaO4", "space_group": "P2/m", "property": "refractive index and optical absorption", "method": {"name": "r²SCAN by independent particles, moved to HSE06's gap, without excitons, local fields, phonons or spin–orbit coupling", "program": "dft", "known_error": "In our tests on 54 crystals with direct gaps over 1.2 eV, it missed the refractive index measured below the gap by 3% on average, while Abbe numbers were about a quarter too high, and absorption near the edge was often only half the measured."}, "notes": ["If p, d or f levels of Pa form a band edge, spin–orbit coupling mixes them, which can brighten a weak or forbidden transition, though not one that parity forbids, and can shrink the spread between polarisations. r²SCAN misplaces the f levels of Pa, so the transitions from or to them are unreliable.", "The onsets share the error of HSE06's gap. In our three tests on gaps that end in an empty f level, HSE06 without spin–orbit coupling lay 0 to 1.1 eV above the measured optical gap.", "Coordinates of k are in the reciprocal axes of the conventional cell.", "The remaining notes are on the crystal's structure and ground state.", "Few compounds of Pa have been made, so a missing competing phase is likelier than usual.", "Where empty 5f levels set the gap, that in r²SCAN can be far narrower than a hybrid functional's, and we haven't tested it against measurement.", "With spin–orbit coupling a gap in r²SCAN is usually too narrow, so it needn't be nearer the real one than the gap without."], "caution": "Some of these results are doubtful; see the notes after them.", "values": {"refractive_index_at_long_wavelengths": 1.77, "electronic_permittivity": 3.15, "refractive_index_at_589_nm": 1.8, "refractive_index_at_589_nm_by_polarisation": {"at 51° from a": 1.72, "along b": 1.82, "at 35° from c": 1.85}, "birefringence_at_long_wavelengths": 0.123, "birefringence_at_589_nm": 0.128, "abbe_number": 47, "onset_of_direct_absorption_at_1_per_μm_eV": 5.67, "onset_above_band_gap_eV": 0.67, "onset_of_direct_absorption_at_10_per_μm_eV": 6.32, "direct_absorption_at_589_nm_per_μm": 0, "efficiency_of_an_ideal_solar_cell_0.5_μm_thick_by_direct_absorption_percent": 0.0}, "structure": {"cell": {"a": 5.531, "b": 3.605, "c": 6.41, "beta": 105.63}, "sites": [["K", "1a", 0, 0, 0], ["K", "1e", 0.5, 0.5, 0], ["Li", "1f", 0, 0.5, 0.5], ["Pa", "1g", 0.5, 0, 0.5], ["O", "2m", 0.2737, 0, 0.7032], ["O", "2n", 0.2759, 0.5, 0.3234]], "relaxed_in": "r²SCAN", "starting_structure": "a calculated one from the Alexandria database"}, "ground_state": {"method": "r²SCAN", "program": "dft", "energy_above_hull_meV_per_atom": 64, "magnetic_order": "none"}, "notes_on_the_results": {"notes": ["Every transition is moved up by 1.65 eV, which makes the least direct gap 5.11 eV, as in HSE06. The band gap in HSE06 is 4.99 eV, and without phonons nothing is absorbed between the two.", "The transition across r²SCAN's least direct gap, at the zone-boundary point k = (0.5, 0, −0.5), is forbidden or nearly so: its Kane energy 2|p|²/m is under 0.01 eV. No transition at that point up to 3.0 eV higher has a mean Kane energy of 1 eV.", "Direct absorption that is under 1 per μm, but can still matter in a thick piece, begins at the least direct gap of 5.11 eV.", "Some polarisation reaches 1 per μm at 5.25 eV, and at 6.16 eV all of them do, a spread of 0.91 eV. The first polarisation lies nearly perpendicular to the bc plane and the last along c, 84° apart. In between, the strongest absorption falls back to 0.78 per μm, at 5.53 eV.", "Up to 12 eV, the mean ε₂, smoothed by 0.1 eV, has 5 peaks, of which the lowest in energy and the most prominent are 2.5 at 7.8 eV, 4.6 at 9.5 eV, 4.0 at 10.3 eV and 4.0 at 11.3 eV.", "Spin–orbit coupling, which is left out, narrows the least direct gap by 0.15 eV, and may move the onsets by as much."]}, "run_times": {"this_property": ["HSE06 single point with band energies (8 atoms, 50 k-points, bands at 7 k-points): 46 s on 16 vCPUs (Intel Xeon).", "r²SCAN single point with independent-particle optics (8 atoms, 140 k-points, 70-point k-mesh for the optics, 68 bands, k·p interpolation between the k-points): 41 s on 4 vCPUs (Intel Xeon).", "r²SCAN single point with independent-particle optics (8 atoms, 140 k-points, 1 k-point for the optics, 26 empty bands): 16 s on 4 vCPUs (Intel Xeon).", "Together these used 16 vCPU-minutes."]}}